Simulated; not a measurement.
{"material": "amorphous Si₇₂Al₁₅Zr₁₃ oxynitride with 54% N", "family": "silicate glasses and oxynitrides", "design": {"base": "Si", "second": "Zr", "second_percent": 13, "third": "Al", "third_percent": 15, "fourth": null, "fourth_percent": 0, "nitrogen": 54}, "nominal_atomic_percent": {"Al": 5.96, "N": 32.54, "O": 27.72, "Si": 28.62, "Zr": 5.17}, "method": "One cell of this glass, which learned potentials quenched from the melt and DFT then relaxed. One cell's values scatter about the glass's. Springs kept the hot anions from pairing. So fast a quench leaves more disorder than a real glass has, and the composition may really crystallise or unmix. VASP then calculated the cells in r²SCAN+rVV10 at one k-point, without spin. A cell counts as relaxed if no force is over 0.15 eV/Å. A learned potential proposes how the ions follow a strain or a field, and directions in which it slides are pinned. That can leave one cell's modulus a fifth too high. The moduli are Voigt's averages, an upper bound. Neighbours are counted within 1.32 times the cation's usual distance to its three nearest anions, and their means are over the cations. The mean bond length averages each kind of bond's median. The formation energy is from the elements' crystals and molecules, whose runs had their own cutoff and k-meshes, with no correction. The electrons' responses are plain r²SCAN's. The spectrum is of independent electrons on a finer mesh, with the empty bands raised by HSE06's shift. Tauc's line is fitted where α is 30,000 to 200,000 per cm, and no gap is given where it ends well below the cells' lowest transitions. The index is at 633 nm, from ε∞ in a finite field, with that spectrum's dispersion.", "check_against_measurements": {"summary": "Against measurements on dense films and bulk glasses of oxides and oxynitrides, this method's mean error, and its root-mean-square error in a change, were: density 1% low and 5% (45 cases); Young's modulus 18% low and 21% (29 cases); index 1% high and 3% (34 cases); dielectric constant κ 3% low and 37% (76 cases); Tauc gap 13% low and 23% (31 cases, and 1 with no value). Over amorphous materials of all sorts, they were 1% high and 2% for 50 bond lengths, and 1% high and 13% for 53 coordination numbers. No formation energy or thermal conductivity was compared.", "properties": {"density": {"bar": "met", "least_change_taken_as_resolved": "12%"}, "Young's modulus": {"bar": "missed, with an error in a change of 21% (23% among films), against a bar of 11% and 64% for predicting no change", "least_change_taken_as_resolved": "26%"}, "refractive index": {"bar": "missed, with an error in a change of 4.1% among films, against a bar of 3.5% and 19% for predicting no change", "least_change_taken_as_resolved": "7%"}, "dielectric constant κ": {"bar": "missed, with an error in a change of 37% (45% among films), against a bar of 15% and 90% for predicting no change", "least_change_taken_as_resolved": "57%"}, "Tauc gap": {"bar": "missed, with an error in a change of 23%, against a bar of 9% and 39% for predicting no change", "least_change_taken_as_resolved": "26%"}, "mean bond length": {"bar": "missed, with an error in a change of 2.7% among films, against a bar of 2% and 22% for predicting no change", "least_change_taken_as_resolved": "4%"}, "mean coordination number": {"bar": "missed, with an error in a change of 13% (15% among films), against a bar of 10% and 69% for predicting no change", "least_change_taken_as_resolved": "17%"}}}, "atoms_in_the_cell": {"Al": 6, "N": 32, "O": 27, "Si": 28, "Zr": 5}, "density_g_per_cm3": 3.191, "youngs_modulus_gpa": 172.341, "mean_coordination": 4.231, "mean_bond_length_angstrom": 1.799, "formation_energy_ev_per_atom": -1.956, "bulk_modulus_gpa": 122.325, "shear_modulus_gpa": 68.109, "failures": [], "structure_from_the_learned_potential": {"cubic_cell_side_angstrom": 10.609, "positions_angstrom": {"Al": [[10.411, 2.544, 9.063], [9.197, 9.76, 2.049], [1.206, 9.551, 3.24], [3.656, 0.343, 6.586], [4.944, 3.075, 9.932], [6.374, 8.341, 3.53]], "N": [[7.455, 0.686, 9.169], [0.155, 4.218, 8.465], [2.544, 4.61, 4.92], [5.409, 0.706, 7.506], [4.507, 8.16, 3.376], [2.661, 10.219, 4.117], [2.006, 10.548, 7.26], [1.799, 7.991, 2.268], [8.922, 2.903, 10.224], [2.456, 1.224, 1.738], [9.971, 1.077, 7.943], [10.215, 8.56, 3.567], [4.742, 9.664, 5.728], [1.144, 2.44, 6.377], [10.353, 6.988, 8.913], [5.307, 3.593, 8.205], [0.703, 6.105, 6.334], [3.311, 5.489, 7.231], [7.694, 9.858, 3.434], [9.84, 8.357, 0.923], [3.818, 2.133, 6.198], [8.595, 0.769, 1.164], [6.199, 3.032, 5.569], [6.379, 5.628, 6.512], [7.144, 2.565, 3.024], [0.062, 3.933, 4.196], [4.82, 1.358, 3.415], [7.919, 4.948, 3.995], [6.341, 8.244, 7.447], [4.784, 6.335, 8.961], [2.034, 5.707, 10.037], [1.051, 2.137, 10.349]], "O": [[1.675, 4.215, 1.977], [3.871, 1.552, 9.853], [6.644, 7.897, 10.085], [8.575, 4.043, 6.468], [3.547, 3.614, 0.352], [7.781, 10.234, 6.694], [4.62, 9.168, 9.077], [5.961, 9.977, 0.916], [3.516, 5.92, 1.835], [9.459, 3.691, 2.03], [9.906, 5.349, 0.182], [6.237, 2.129, 0.212], [8.81, 7.221, 6.587], [10.36, 0.182, 5.451], [2.813, 7.566, 5.33], [8.988, 9.235, 8.943], [7.165, 7.862, 4.989], [10.139, 6.104, 2.657], [2.325, 2.425, 3.963], [2.496, 7.837, 8.215], [5.375, 4.24, 3.24], [6.783, 7.604, 2.021], [0.274, 8.676, 6.973], [7.353, 4.731, 1.188], [4.334, 8.012, 0.791], [0.105, 0.133, 2.46], [0.876, 9.344, 9.516]], "Si": [[1.62, 3.984, 3.602], [3.161, 1.042, 3.25], [10.121, 8.465, 9.849], [5.559, 7.845, 8.883], [10.34, 7.158, 7.217], [8.823, 4.257, 0.6], [5.316, 2.399, 6.922], [2.541, 2.963, 5.625], [3.677, 8.857, 4.671], [0.582, 0.864, 6.715], [2.681, 4.964, 0.866], [7.151, 7.155, 6.446], [5.939, 8.299, 0.871], [2.364, 6.073, 5.896], [6.08, 9.848, 6.762], [0.31, 5.494, 9.507], [5.657, 2.715, 3.944], [5.025, 5.219, 7.611], [8.641, 0.027, 8.174], [6.948, 4.239, 2.72], [1.508, 9.136, 8.028], [3.46, 7.557, 2.11], [7.866, 1.62, 10.482], [3.04, 6.386, 8.721], [0.092, 7.566, 2.221], [7.287, 4.39, 5.605], [9.537, 4.776, 3.351], [2.617, 1.953, 0.282]], "Zr": [[5.465, 0.236, 9.624], [10.537, 4.133, 6.421], [6.715, 0.712, 2.404], [9.074, 9.32, 5.011], [10.565, 1.858, 1.469]]}}, "structure_relaxed_by_dft": {"cubic_cell_side_angstrom": 10.593, "positions_angstrom": {"Al": [[10.382, 2.549, 9.062], [9.174, 9.755, 2.054], [1.199, 9.543, 3.232], [3.662, 0.339, 6.581], [4.933, 3.082, 9.927], [6.374, 8.337, 3.518]], "N": [[7.426, 0.693, 9.152], [0.161, 4.216, 8.455], [2.549, 4.596, 4.899], [5.396, 0.696, 7.496], [4.506, 8.168, 3.354], [2.65, 10.198, 4.122], [2.012, 10.544, 7.264], [1.8, 7.987, 2.256], [8.878, 2.929, 10.189], [2.478, 1.194, 1.727], [9.947, 1.097, 7.931], [10.204, 8.552, 3.56], [4.728, 9.631, 5.73], [1.151, 2.434, 6.368], [10.336, 6.984, 8.892], [5.305, 3.582, 8.199], [0.7, 6.087, 6.307], [3.31, 5.477, 7.215], [7.692, 9.841, 3.42], [9.82, 8.357, 0.92], [3.828, 2.125, 6.178], [8.586, 0.777, 1.155], [6.197, 3.026, 5.564], [6.381, 5.617, 6.509], [7.12, 2.566, 3.004], [0.057, 3.909, 4.186], [4.815, 1.35, 3.413], [7.905, 4.935, 3.996], [6.349, 8.229, 7.443], [4.787, 6.311, 8.958], [2.031, 5.708, 10.026], [1.027, 2.138, 10.354]], "O": [[1.662, 4.203, 1.966], [3.849, 1.56, 9.824], [6.659, 7.868, 10.071], [8.566, 4.006, 6.476], [3.541, 3.613, 0.359], [7.764, 10.232, 6.679], [4.624, 9.145, 9.059], [5.956, 9.947, 0.907], [3.51, 5.909, 1.843], [9.427, 3.702, 2.024], [9.887, 5.358, 0.18], [6.214, 2.126, 0.219], [8.812, 7.213, 6.549], [10.349, 0.179, 5.453], [2.814, 7.537, 5.305], [8.977, 9.231, 8.91], [7.147, 7.873, 4.987], [10.139, 6.097, 2.663], [2.322, 2.413, 3.95], [2.502, 7.825, 8.202], [5.355, 4.246, 3.25], [6.785, 7.572, 2.026], [0.292, 8.663, 6.958], [7.322, 4.744, 1.182], [4.339, 7.979, 0.774], [0.09, 0.155, 2.482], [0.876, 9.334, 9.51]], "Si": [[1.613, 3.968, 3.592], [3.161, 1.023, 3.246], [10.096, 8.459, 9.831], [5.566, 7.82, 8.875], [10.338, 7.145, 7.196], [8.794, 4.273, 0.593], [5.32, 2.388, 6.918], [2.552, 2.953, 5.612], [3.67, 8.837, 4.661], [0.586, 0.868, 6.718], [2.673, 4.961, 0.867], [7.148, 7.145, 6.434], [5.946, 8.267, 0.87], [2.365, 6.05, 5.879], [6.065, 9.824, 6.756], [0.311, 5.495, 9.494], [5.643, 2.712, 3.945], [5.024, 5.201, 7.602], [8.617, 0.046, 8.162], [6.927, 4.244, 2.716], [1.519, 9.128, 8.024], [3.458, 7.55, 2.101], [7.843, 1.63, 10.461], [3.044, 6.376, 8.71], [0.093, 7.563, 2.212], [7.285, 4.375, 5.606], [9.523, 4.773, 3.355], [2.6, 1.935, 0.279]], "Zr": [[5.433, 0.239, 9.614], [10.526, 4.112, 6.423], [6.685, 0.706, 2.403], [9.074, 9.301, 5.015], [10.518, 1.858, 1.48]]}}, "run_times": ["melt and quench on the learned potential PET-MAD-S 1.6 (with VASP's single points, to correct its pressure), 6 runs (96 to 98 atoms): 6,104 to 6,885 s each on 4 vCPUs (AMD EPYC).", "r²SCAN+rVV10 relaxation in VASP, 6 runs (96 to 98 atoms): 365 to 598 s each on 16 vCPUs (AMD EPYC, Intel Xeon).", "r²SCAN response to a field in VASP, 4 runs (98 atoms): 680 to 1,294 s each on 16 vCPUs (AMD EPYC, Intel Xeon).", "r²SCAN+rVV10 force constants in VASP, 4 runs (98 atoms): 328 to 617 s each on 16 vCPUs (AMD EPYC, Intel Xeon).", "r²SCAN+rVV10 elastic constants in VASP, 6 runs (96 to 98 atoms): 559 to 856 s each on 16 vCPUs (AMD EPYC).", "HSE06 levels in VASP, 4 runs (98 atoms): 106 to 182 s each on 16 vCPUs (AMD EPYC).", "r²SCAN optical spectrum in VASP, 4 runs (98 atoms): 674 to 877 s each on 16 vCPUs (AMD EPYC)."]}